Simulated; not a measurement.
{"formula": "C3H9Cl3GaOP", "space_group": "Cc", "property": "Bader charges", "method": {"name": "r²SCAN+rVV10, with Bader's analysis of the density", "program": "our DFT code", "known_error": "In our tests on over 100 crystals, our DFT code's and VASP's mean charges of an element differed by 0.01 e in the median, and by about 0.3 e at most, in perchlorates, where our DFT code's match a calculation with all the electrons."}, "notes": ["A Bader charge is not an oxidation state: in a salt it's usually smaller, and in an alloy it also counts how the atoms share the space.", "Our own script averages the atoms' charges, and gives any maximum of the density on a bond between two like atoms of a non-metal or metalloid to those atoms.", "The remaining notes are on the crystal's structure and ground state.", "In a crystal of molecules, the gap in r²SCAN+rVV10 was typically 35 to 45% narrower than by G₀W₀ in our tests."], "values": {"mean_charges_e": {"Ga": 1.76, "H": 0.09, "C": -0.8, "P": 3.21, "O": -1.5, "Cl": -0.62}, "mean_basin_volumes_Å3": {"Ga": 10.3, "H": 6.5, "C": 13.3, "P": 4.9, "O": 17.7, "Cl": 34.3}}, "structure": {"cell": {"a": 8.114, "b": 10.113, "c": 12.179, "beta": 106.47}, "sites": [["Ga", "4a", -0.0001, 0.2471, -0.0028], ["H", "4a", 0.0373, 0.1021, 0.3008], ["H", "4a", 0.0257, 0.3113, 0.6978], ["H", "4a", 0.0279, 0.1921, 0.5908], ["H", "4a", 0.0687, 0.3623, 0.5691], ["H", "4a", 0.2836, 0.1706, 0.8726], ["H", "4a", 0.2808, 0.0441, 0.7698], ["H", "4a", 0.3348, 0.4423, 0.8192], ["H", "4a", 0.383, 0.4851, 0.6905], ["H", "4a", 0.4779, 0.1207, 0.844], ["C", "4a", 0.087, 0.2829, 0.6321], ["C", "4a", 0.3405, 0.1368, 0.8064], ["C", "4a", 0.401, 0.4104, 0.7574], ["P", "4a", 0.3112, 0.2576, 0.6962], ["O", "4a", 0.3982, 0.2042, 0.6082], ["Cl", "4a", 0.1388, 0.0629, 0.043], ["Cl", "4a", 0.1758, 0.4062, 0.9868], ["Cl", "4a", 0.3019, 0.2686, 0.3348]], "relaxed_in": "r²SCAN+rVV10", "starting_structure": "a measured one from the Crystallography Open Database"}, "ground_state": {"method": "r²SCAN+rVV10", "program": "our DFT code", "energy_above_hull_meV_per_atom": 0, "magnetic_order": "none"}, "notes_on_the_results": {"notes": ["The basins leave out 2% of the cell, where the density is under 0.001 electrons per bohr³."]}, "run_times": {"this_property": ["Our DFT code, r²SCAN+rVV10 single point with Bader charges (36 atoms, 75 k-points): 27 s on 16 vCPUs (AMD EPYC)."]}}